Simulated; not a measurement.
{"formula": "Sr2CuO2Br2", "space_group": "I4/mmm", "property": "the electronic and static permittivities, Born charges and optical vibrations at Γ", "method": {"name": "the dielectric response, starting from the crystal as relaxed in r²SCANh", "program": "our DFT code", "run_in": "PBEsol+U", "as_run": ["Perturbation theory here doesn't take r²SCANh with spin, so the crystal was relaxed again in PBEsol+U, with a U of 7 eV on Cu. Its cell is then 4.2% smaller, and its gap on the k-mesh is 0.78 eV."], "in_general": "Perturbation theory gives the electronic permittivity and Born charges, without dispersion corrections. Where it can't take the ground state's functional, the crystal is relaxed in another. Harmonic vibrations give the ions' part. Against measurements, r²SCAN's electronic permittivity was typically 5% off (HSE06's 2%), at worst 31% high or 66% low, and the top frequency 3%. Across 120 crystals, r²SCAN's static permittivity was typically 4% off below 20, and 21% above. Our DFT code gives the electrons' response and force constants. A repeat uses VASP. Our own scripts take slopes where VASP gives only forces or Berry phases, impose symmetry and sum rules, find the modes, and apply Gonze and Lee's formulas.", "caveats": ["In our tests on other crystals, without a U, PBEsol's electronic permittivity was typically 10% above measurement, and more at narrow gaps."]}, "notes": ["Our DFT code calculated the response to a field and the vibrations at Γ by perturbation theory in PBEsol+U, for the relaxed crystal, in its magnetic order and averaged over that order's domains."], "structure": {"cell": {"a": 3.971, "c": 17.977}, "sites": [["Sr", "4e", 0, 0, 0.4073], ["Cu", "2a", 0, 0, 0], ["O", "4c", 0, 0.5, 0], ["Br", "4e", 0, 0, 0.1723]], "relaxed_in": "r²SCANh", "starting_structure": "a calculated one from the Materials Project"}, "values": {"electronic_permittivity": 5.35, "static_permittivity": 10.5, "refractive_index": 2.313, "birefringence": 0.421, "lowest_optical_vibration_at_Γ_in_cm⁻¹": 71, "highest_vibration_at_Γ_without_the_longitudinal_shift_in_cm⁻¹": 500, "highest_vibration_at_Γ_with_the_longitudinal_shift_in_cm⁻¹": 542}, "notes_on_the_results": {"notes": ["Perturbation theory here doesn't take r²SCANh with spin, so the crystal was relaxed again in PBEsol+U, with a U of 7 eV on Cu. Its cell is then 4.2% smaller, and its gap on the k-mesh is 0.78 eV. In our tests on other crystals, without a U, PBEsol's electronic permittivity was typically 10% above measurement, and more at narrow gaps.", "Electronic permittivity ε∞, with the ions held: 5.98 in the plane of a and b and 4.10 along c, with a mean of 5.35. Well below the gap and above the vibrations, the mean gives a refractive index of 2.313, and the birefringence is 0.421, with the lower index for a field along c.", "Born charges in e, as means over directions: Sr +2.45, Cu +2.12 (principal values +1.11, +2.62 and +2.62), O −2.27 (principal values −3.29, −1.85 and −1.66), Br −1.24.", "Static permittivity, with the ions free and the cell held: 11.2 in the plane of a and b and 9.24 along c, with a mean of 10.5. Of the 5.20 that the ions add to the mean, 1.25 comes from the vibration at 164 cm⁻¹ (kinetic energy 47% Sr and 40% Cu), 1.12 from that at 100 cm⁻¹ (59% Br, 25% Cu and 15% Sr) and 0.97 from that at 313 cm⁻¹ (86% O and 13% Cu). The polar vibrations' mean frequency, weighted by what each adds and taken over inverse squares, is 146 cm⁻¹.", "Optical vibrations at Γ, without the longitudinal shift, in cm⁻¹: 71 (×2), 100*, 104, 106* (×2), 130*, 133 (×2), 164* (×2), 197, 230, 313* (×2), 344*, 500* (×2). Those marked * are infrared-active. The lowest one's kinetic energy is 62% Br and 38% Sr, and the highest one's 89% O and 11% Cu. With the field that a long polar wave brings, the highest frequency in any direction is 542 cm⁻¹."]}, "run_times": {"this_calculation": ["Our DFT code, PBEsol+U single point, 5 runs (14 atoms, spin-polarised): from 6 s (24 k-points, light settings) to 45 s (192 k-points) on 4 vCPUs (AMD EPYC), summing to 84 s.", "Our DFT code, PBEsol+U search for the lowest filling of the orbitals, 2 runs (14 atoms, 15 k-points, spin-polarised, light settings): 4 to 5 s each on 4 vCPUs (AMD EPYC).", "Our DFT code, PBEsol+U relaxation, 2 runs (14 atoms, spin-polarised): 18 s (189 k-points, 2 steps) and 43 s (75 k-points, 10 steps) on 16 vCPUs (AMD EPYC).", "Our DFT code, PBEsol+U single point with band energies, 2 runs (14 atoms, 189 k-points, spin-polarised): 12 s (bands at 35 k-points) and 38 s (bands at 101 k-points) on 16 vCPUs.", "Our DFT code, PBEsol+U DFPT Γ-point phonons, permittivity and Born charges with their ground state (14 atoms, 120 k-points, 640-point k-mesh for the field's response in a reduced basis, spin-polarised): 7.9 min on 16 vCPUs (AMD EPYC).", "Together these used 2.7 vCPU-hours."]}}